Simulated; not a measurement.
{"formula": "Ho6BiO12", "space_group": "R-3", "property": "band gap", "method": {"name": "HSE06, without phonons or spin–orbit coupling", "program": "our DFT code", "known_error": "In our tests HSE06 and r²SCAN disagreed on which magnets are half-metals, as on Co₂MnSi and Co₂FeSi, and we have no test of one spin's gap against measurement."}, "notes": ["HSE06 exaggerates a metal's splitting of the spins, and can make a half-metal of one that really has no such gap, or no moments.", "The calculation keeps the crystal's symmetry, so it could miss a gap that needs orbitals or charges to order, or atoms to pair.", "The remaining notes are on the crystal's structure and ground state.", "Ho is calculated as trivalent, with its 4f electrons held in the core, so their moment and levels are left out. Its PAW file is pslibrary's, regenerated with an added f projector that was set by agreement with VASP.", "The ground state's values with spin–orbit coupling are our DFT code's without it, plus the changes that VASP finds in r²SCAN, since our DFT code can't add it with our PAW files that hold 4f electrons in the core.", "r²SCAN can give a metal moments that are too large, or that the real one lacks, and can choose the wrong order."], "caution": "The crystal's structure or ground state is in some doubt; see the notes after the results.", "values": {"band_gap_eV": 0.0, "gap_of_one_spin_eV": 3.88, "sizes_of_the_largest_moments_within_atomic_spheres_μB": {"O": 0.17}}, "structure": {"cell": {"a": 9.845, "c": 9.263}, "sites": [["Ho", "18f", 0.0459, 0.2573, 0.6479], ["Bi", "3a", 0, 0, 0], ["O", "18f", 0.0352, 0.2209, 0.3989], ["O", "18f", 0.0414, 0.203, 0.8883]], "relaxed_in": "r²SCAN", "starting_structure": "a calculated one from the Alexandria database"}, "ground_state": {"method": "r²SCAN", "program": "our DFT code", "energy_above_hull_meV_per_atom": 14, "band_gap_eV": 0.0, "band_gap_with_spin_orbit_eV": 0.0, "magnetic_order_without_4f_moments": "ferromagnetic"}, "notes_on_the_results": {"notes": ["It is a half-metal in HSE06: the majority spin has a gap of 3.88 eV, with the Fermi level about 0.6 eV above the gap's lower edge.", "In r²SCAN it is a half-metal too.", "The remaining notes are on the crystal's structure and ground state.", "The ground state's Fermi level lies about 0.1 eV below a gap of about 2.5 eV, with 1 hole between them for every 19 atoms. The crystal's carriers and moments are those of holes in its anions' p bands. A functional without exact exchange spreads such holes too far, and so can a hybrid on the same symmetric structure. A real crystal would probably trap them, on single anions or in bonds between two, and not be a magnetic metal."]}, "run_times": {"this_property": ["Our DFT code, HSE06 single point with band energies (19 atoms, 81 k-points, bands at 12 k-points, spin-polarised): 26 min on 16 vCPUs (Intel Xeon)."]}}